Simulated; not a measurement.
{"formula": "YPd2Bi", "space_group": "Fm-3m", "property": "plasma frequency and Fermi velocity", "method": {"name": "r²SCAN", "program": "The DFT code and BoltzTraP2 26.3.1", "known_error": "In our tests on 28 metals, its plasma frequencies missed the measured ones by 13% in the median and were mostly too high, most of all in the magnets Fe and FeSn, at 1.7 and 2.6 times the measured."}, "notes": ["BoltzTraP2 interpolated the bands from 560 irreducible k-points. The sums over the Fermi surface are at 300 K, without spin–orbit coupling. The plasma frequency is Drude's, unscreened. All electrons are taken to have one mean free path λ, which isn't calculated. Correlations that make electrons heavier are left out."], "structure": {"cell": {"a": 6.893}, "sites": [["Y", "4a", 0, 0, 0], ["Pd", "8c", 0.25, 0.25, 0.25], ["Bi", "4b", 0.5, 0.5, 0.5]], "relaxed_in": "r²SCAN", "starting_structure": "a calculated one from the Materials Project"}, "values": {"plasma_frequency_eV": 3.43, "rms_fermi_velocity_1e5_m_per_s": 5.9, "resistivity_times_mean_free_path_1e-16_ohm_m2": 26.6}, "ground_state": {"method": "r²SCAN", "program": "dft", "energy_above_hull_meV_per_atom": 107, "magnetic_order": "none"}, "run_times": {"this_property": ["r²SCAN single point with band energies, 7 runs (4 atoms, 8×8×8 k-mesh): from 4 s (bands at 45 k-points) to 13 s (bands at 560 k-points) on 4 vCPUs, summing to 56 s.", "BoltzTraP2, band interpolation and Boltzmann transport, 4 runs (4 atoms, 3 bands): from 10 s (45 irreducible k-points) to 17 s (560 irreducible k-points) on 4 vCPUs (Intel Xeon), summing to 49 s.", "Together these used 7.0 vCPU-minutes."]}}